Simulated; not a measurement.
{"reaction": "[Ba(H₂O)₉]²⁺ + F⁻ ⇌ [BaF(H₂O)₇]⁺ + 2 H₂O", "what": "Binding of F⁻, to give Ba(II) with 1 × fluoride, at a net charge of +1", "ligand": {"name": "fluoride", "as_a_neutral_molecule": "HF", "SMILES_without_its_movable_protons,_and_with_its_donors_numbered": "[F-:1]"}, "about": "An equilibrium in water at 25 °C and infinite dilution, of the sort that decides what wet etches, cleans and polishes dissolve and keep in solution. A complex here has one central atom, and is given in its lowest form found, with whatever number of bound waters that has. Ions and ligands are crossed to fill series, so many of these species would really precipitate, polymerise or react further, or form too slowly to be seen, and none of that is considered.", "series": ["Binding of F⁻, to give M(II) with 1 × fluoride, at a net charge of +1", "Binding of L, with a charge of −1, to give Ba(II) with 1 × L, at a net charge of +1", "Binding of F⁻, to give Ba(II) with n × fluoride, at a net charge of +2 − n"], "method": {"solvent": "There are two models of the water, both inside a continuum. The fuller one gives each solute 12 explicit outer waters, beyond any that are bound to its centre. The other has no outer waters. The continuum has no hydrogen bonds, and hydrates small or highly charged ions too weakly, so without outer waters a reaction that neutralises charge is often too favourable by many powers of ten.", "structures": "The learned potential OrbMol-v2, with a cheap continuum and corrections from DFT, searched the number of bound waters, the donors, the protons' places, the shape and the conformation. The lowest forms were then relaxed in B3LYP-D4 by PySCF, in C-PCM water with SMD's radii, with def2-SVP on H to F, def2-TZVP on heavier atoms (less the main groups' f functions), and diffuse functions on N, chalcogens and halogens. They were ranked by their free energy in ωB97M-V, the main method, less 8 kJ/mol for each bound water, which is our estimate of its gain from outer waters. The lowest was given outer waters, as were any close second and any likely form with one or two more bound waters, which may last only among outer ones. The lowest of those was then taken, by that method and the potential's vibrations, or by DFT's own where those were in doubt. It's used in every method. The model with no outer waters uses the form from which that cluster was begun, which needn't be its own lowest. Except under its clusters, a species is described below as it is with no outer waters.", "outer_waters": "The learned potential searched about 250 arrangements of the outer waters on that form, and B3LYP-D4 relaxed the whole of the likeliest cluster in which the solute keeps its protons and ligands. Its vibrations are from one-sided differences of DFT's forces, less the potential's estimate of their anharmonic error. A solute X has the chemical potential of X(H₂O)₁₂, less that of (H₂O)₁₂ at a twelfth of the liquid's concentration. One minimum so stands for the liquid's many arrangements. Bound waters may come off as it relaxes, which leaves more than 12 outer ones, and those further ones are subtracted at water's own chemical potential. The solute's conformation isn't searched again among the waters, so it may keep an inner hydrogen bond that they would really open. A free ligand, or an ion with only water's ligands, usually has the mean of two or three independent searches. Any CCSD(T) value with outer waters is ωB97M-V's, plus what CCSD(T) changes in the reaction without them, in which each proton is for this counted as H₃O⁺ less H₂O. There is none if a species has another form among the waters.", "free_energies": "All methods share the terms for nuclear motion: a rigid rotor with B3LYP-D4's unscaled harmonic vibrations, from differences of its forces, with Grimme's free-rotor entropy for modes under about 100 cm⁻¹. Small imaginary wavenumbers, which waters' nearly free turns often give, count as real. The terms include the spin's multiplicity and the symmetry number, which for a complex and its clusters is that of its donors on the nearest ideal polyhedron, halved if it's chiral and its ligand isn't. A linear complex has the whole molecule's, if that is larger. Other forms, conformers and orbital degeneracy aren't counted. Solutes are at 1 mol/L, and water is the pure liquid.", "energies": "Final energies are single points by PySCF, in the def2-TZVPD basis with density fitting, in SMD's continuum of water at 25 °C, with SMD18's radii for Br and I and at least 2 Å for each metal. Elements past Kr have def2's scalar-relativistic core potentials, and there is no other relativity, no spin–orbit coupling and no counterpoise correction. The second continuum is C-PCM, with 1.2 times the van der Waals radii (1.32 Å for H, and at least 2.4 Å for metals) and no surface tensions. The values in a vacuum are on the same structures. There most ions with two or more negative charges don't bind their last electrons, which only the basis holds in. Ba's radius in SMD is set to 2.68 Å, from Mantina and colleagues (doi:10.1021/jp8111556), in place of PySCF's default of 2.49 Å.", "water": "With outer waters, a water molecule's chemical potential is the step from (H₂O)₁₂ to (H₂O)₁₃, by the means of about 16 searches of each. Without them, it's that of one molecule in the continuum, at 55.34 mol/L.", "properties": "Charges, spins and Wiberg's bond orders are of ωB97M-V's orbitals in SMD, in intrinsic atomic orbitals that are built on the free atoms' Hartree–Fock orbitals. The frontier levels are that calculation's too, where the lowest empty one is often a diffuse state, and the dipole is about the centre of mass.", "tests": "Of 464 species that were searched again with twice the starts, 13 came out over 14 kJ/mol lower with outer waters, which is 2.5 powers of ten in a constant, and 13 as much higher. The largest fall was 25 kJ/mol. Of 925 searches of outer waters on ions that had several, 1 ended over 25 kJ/mol above their middle one, or the lower of two. Such a stray is left out, but wouldn't be noticed in a complex with a ligand, which nearly always has only one. In 189 reactions with no outer waters, ωB97M-V/def2-QZVPPD was 2.9 kJ/mol from the main method on average (4.2% of their free energies' mean size). In 189 reactions with no outer waters, ωB97M-V by Psi4 was 0.9 kJ/mol from the main method on average (1.3% of their free energies' mean size).", "runs": "The runs below include those on rival forms, whose warnings needn't apply to the forms that are used."}, "free_energy's_parts_kJ_per_mol": {"ωB97M-V energy in a vacuum": -729.8, "ωB97M-V SMD solvation": 703.8, "B3LYP-D4 nuclear motion, with spin and symmetry": -21.9, "total with no outer waters": -47.9, "ωB97M-V change to the model with outer waters": 36.6, "total with 12 outer waters": -11.3}, "species": [{"species": "[Ba(H₂O)₉]²⁺", "spin": "singlet", "coordination_number": 9, "shape": "tricapped trigonal prismatic", "bonds_to_the_centre": [{"donor": "H₂O", "B3LYP-D4_lengths_Å": [2.837, 2.84, 2.84, 2.843, 2.843, 2.843, 2.853, 2.855, 2.857], "ωB97M-V_bond_orders": [0.04, 0.04, 0.04, 0.04, 0.04, 0.04, 0.04, 0.04, 0.04]}], "ωB97M-V_charges_e": {"Ba": 1.83, "H₂O, on average": 0.02}, "most_positive_proton": {"on": "O", "ωB97M-V_charge_e": 0.421, "B3LYP-D4_bond_length_Å": 0.969}, "ωB97M-V_levels_eV": {"highest filled": -11.929, "lowest empty": 0.195}, "ωB97M-V_dipole_D": 3.7, "ωB97M-V_SMD_solvation_energy_kJ_per_mol": -777.5, "B3LYP-D4_zero_point_energy_kJ_per_mol": 541.3, "B3LYP-D4_symmetric_stretch_of_the_bonds_to_the_centre_cm⁻¹": 205, "symmetry_number": 6, "searched": {"relaxations by the learned potential": 132, "constitutions ranked by DFT": 6, "forms that DFT began to relax": 6}, "other_forms": [{"form": "[Ba(H₂O)₈]²⁺", "spin": "singlet", "shape": "square antiprismatic", "donors": {"H₂O": 8}}, {"form": "[Ba(H₂O)₇]²⁺", "spin": "singlet", "shape": "capped trigonal prismatic", "donors": {"H₂O": 7}}], "forms_compared_with_outer_waters": {"about": "Each is from its own search, and as DFT left it. Their free energies are by ωB97M-V and the learned potential's vibrations, and are unsure by about 10 kJ/mol. ", "forms": [{"form": "[Ba(H₂O)₉]²⁺", "spin": "singlet", "shape": "capped square antiprismatic", "donors": {"H₂O": 9}, "free_energy_kJ_per_mol": 0}, {"form": "[Ba(H₂O)₈]²⁺", "spin": "singlet", "shape": "square antiprismatic", "donors": {"H₂O": 8}, "free_energy_kJ_per_mol": 4}]}, "its_clusters_with_outer_waters": [{"hydrogen_bonds_given_to_the_outer_waters": 17, "hydrogen_bonds_taken_from_them": 6, "ωB97M-V_charge_on_them_e": 0.55, "B3LYP-D4_bonds_to_the_centre_Å": {"H₂O": [2.805, 2.842, 2.847, 2.872, 2.889, 2.909, 2.936, 2.967, 2.967]}, "ωB97M-V_chemical_potential_less_that_with_no_outer_waters_kJ_per_mol": 20.3}, {"hydrogen_bonds_given_to_the_outer_waters": 15, "hydrogen_bonds_taken_from_them": 7, "ωB97M-V_charge_on_them_e": 0.37, "B3LYP-D4_bonds_to_the_centre_Å": {"H₂O": [2.824, 2.869, 2.894, 2.898, 2.91, 2.918, 2.924, 2.926, 2.927]}, "ωB97M-V_chemical_potential_less_that_with_no_outer_waters_kJ_per_mol": 21.2}]}, {"species": "F⁻", "spin": "singlet", "ωB97M-V_most_negative_donor's_charge_e": -1.0, "ωB97M-V_levels_eV": {"highest filled": -10.196, "lowest empty": 3.901}, "ωB97M-V_dipole_D": 0.0, "ωB97M-V_SMD_solvation_energy_kJ_per_mol": -358.7, "B3LYP-D4_zero_point_energy_kJ_per_mol": 0.0, "symmetry_number": 1, "its_clusters_with_outer_waters": [{"hydrogen_bonds_given_to_the_outer_waters": 0, "hydrogen_bonds_taken_from_them": 5, "ωB97M-V_charge_on_them_e": -0.36, "ωB97M-V_chemical_potential_less_that_with_no_outer_waters_kJ_per_mol": -73.5}, {"hydrogen_bonds_given_to_the_outer_waters": 0, "hydrogen_bonds_taken_from_them": 4, "ωB97M-V_charge_on_them_e": -0.35, "ωB97M-V_chemical_potential_less_that_with_no_outer_waters_kJ_per_mol": -68.4}, {"hydrogen_bonds_given_to_the_outer_waters": 0, "hydrogen_bonds_taken_from_them": 4, "ωB97M-V_charge_on_them_e": -0.33, "ωB97M-V_chemical_potential_less_that_with_no_outer_waters_kJ_per_mol": -70.5}]}, {"species": "[BaF(H₂O)₇]⁺", "spin": "singlet", "coordination_number": 8, "shape": "distorted dodecahedral", "bonds_to_the_centre": [{"donor": "F", "B3LYP-D4_lengths_Å": [2.491], "ωB97M-V_bond_orders": [0.05]}, {"donor": "H₂O", "B3LYP-D4_lengths_Å": [2.813, 2.826, 2.831, 2.834, 2.889, 2.897, 3.005], "ωB97M-V_bond_orders": [0.04, 0.04, 0.04, 0.04, 0.04, 0.03, "under 0.03"]}], "ωB97M-V_charges_e": {"Ba": 1.85, "F": -0.97, "H₂O, on average": 0.02}, "most_positive_proton": {"on": "O", "ωB97M-V_charge_e": 0.424, "B3LYP-D4_bond_length_Å": 0.97}, "ωB97M-V_levels_eV": {"highest filled": -11.136, "lowest empty": 0.264}, "ωB97M-V_dipole_D": 11.96, "ωB97M-V_SMD_solvation_energy_kJ_per_mol": -370.7, "B3LYP-D4_zero_point_energy_kJ_per_mol": 425.2, "symmetry_number": 1, "searched": {"relaxations by the learned potential": 132, "constitutions ranked by DFT": 10, "forms that DFT began to relax": 6}, "other_forms": [{"form": "[BaF(H₂O)₆]⁺", "spin": "singlet", "shape": "pentagonal bipyramidal", "donors": {"F": 1, "H₂O": 6}}], "B3LYP-D4_harmonic_wavenumbers_cm⁻¹": "22 28 34 36 45 48 52 54 61 63 66 68 70 79 86 92 110 113 122 129 142 158 162 167 175 176 181 191 195 198 207 244 263 277 286 290 294 298 306 374 489 532 1555 1563 1572 1574 1575 1578 1580 3674 3694 3764 3767 3769 3770 3771 3830 3833 3841 3846 3848 3849 3851", "B3LYP-D4_atoms_Å": "Ba 0.000 0.000 0.000; F 1.297 -1.401 1.599; O -0.717 2.619 -1.009; O 1.096 2.044 1.629; O -2.690 0.617 -1.188; O 2.362 0.799 -1.339; O -2.272 0.780 1.605; O 0.232 -1.219 -2.525; O -1.667 -2.281 0.094; H -1.542 2.324 -1.436; H -0.246 3.131 -1.683; H 0.740 2.946 1.633; H 1.410 1.896 2.534; H -3.061 0.678 -0.288; H -3.331 0.104 -1.702; H 2.908 0.212 -1.885; H 2.992 1.412 -0.929; H -2.673 0.171 2.246; H -2.311 1.650 2.031; H 0.685 -0.825 -3.286; H -0.460 -1.780 -2.909; H -1.506 -3.059 0.649; H -2.627 -2.265 -0.041", "forms_compared_with_outer_waters": {"about": "Each is from its own search, and as DFT left it. Their free energies are by ωB97M-V and the learned potential's vibrations, and are unsure by about 10 kJ/mol. ", "forms": [{"form": "[BaF(H₂O)₇]⁺", "spin": "singlet", "shape": "square antiprismatic", "donors": {"F": 1, "H₂O": 7}, "free_energy_kJ_per_mol": 0}, {"form": "[BaF(H₂O)₈]⁺", "spin": "singlet", "shape": "capped square antiprismatic", "donors": {"F": 1, "H₂O": 8}, "free_energy_kJ_per_mol": 7}, {"form": "[BaF(H₂O)₆]⁺", "spin": "singlet", "shape": "pentagonal bipyramidal", "donors": {"F": 1, "H₂O": 6}, "free_energy_kJ_per_mol": 18}]}, "its_clusters_with_outer_waters": [{"hydrogen_bonds_given_to_the_outer_waters": 14, "hydrogen_bonds_taken_from_them": 8, "ωB97M-V_charge_on_them_e": 0.24, "B3LYP-D4_bonds_to_the_centre_Å": {"F": [2.705], "H₂O": [2.777, 2.848, 2.858, 2.875, 2.889, 2.914, 2.916]}, "ωB97M-V_chemical_potential_less_that_with_no_outer_waters_kJ_per_mol": -31.6}], "the_first_cluster's_B3LYP-D4_atoms_Å": "Ba 0.000 0.000 0.000; F 1.814 -1.740 1.002; O -0.199 2.833 -0.322; O 1.516 1.375 2.078; O -2.486 0.492 -1.357; O 2.380 0.548 -1.464; O -1.771 0.765 2.150; O -0.236 -1.733 -2.157; O -1.395 -2.238 1.239; H -0.884 3.052 -0.998; H 0.609 3.342 -0.580; H 0.935 2.074 2.443; H 1.658 0.710 2.786; H -3.172 0.517 -0.642; H -2.721 -0.300 -1.890; H 2.871 -0.302 -1.477; H 2.920 1.137 -0.893; H -1.565 0.163 2.900; H -1.500 1.666 2.427; H 0.309 -2.556 -2.155; H -1.162 -2.007 -2.328; H -0.816 -3.024 1.105; H -1.345 -2.044 2.202; O -4.164 0.333 0.815; H -3.392 0.490 1.406; H -4.211 -0.642 0.716; O -3.867 -2.410 0.202; H -4.361 -3.174 0.534; H -2.974 -2.446 0.639; O 1.469 -3.914 -1.931; H 2.251 -3.347 -1.752; H 1.163 -4.160 -1.031; O 1.724 -0.997 3.489; H 1.866 -1.386 2.583; H 2.430 -1.343 4.055; O -0.556 3.246 2.346; H -0.745 4.140 2.665; H -0.504 3.298 1.359; O 3.377 -2.040 -1.071; H 4.303 -2.234 -0.861; H 2.904 -1.971 -0.200; O -2.137 3.033 -2.264; H -2.926 3.558 -2.066; H -2.380 2.101 -2.037; O 0.634 -4.050 0.753; H 0.911 -4.709 1.407; H 1.183 -3.238 0.927; O -0.971 -1.286 3.809; H -1.268 -1.613 4.671; H 0.017 -1.238 3.848; O -2.996 -2.051 -2.368; H -3.584 -2.361 -3.072; H -3.416 -2.311 -1.512; O 3.498 2.252 0.450; H 4.381 2.295 0.846; H 2.879 1.953 1.163; O 2.115 4.201 -0.880; H 2.725 3.569 -0.429; H 2.352 4.154 -1.818"}], "run_times": ["a search by a learned potential (OrbMol-v2, with a cheap continuum), with single points and forces by B3LYP-D4 in C-PCM water in PySCF, 2 runs (29 to 31 atoms): 397 to 744 s each on 8 vCPUs (AMD EPYC, Intel Xeon).", "relaxation of the likeliest forms by B3LYP-D4 in C-PCM water, in PySCF, 2 runs (29 to 31 atoms): 1,802 to 2,583 s each on 8 vCPUs (AMD EPYC).", "a search by a learned potential (OrbMol-v2, with a cheap continuum), with single points by B3LYP-D4 in C-PCM water in PySCF (3 atoms): 18 s on 8 vCPUs (AMD EPYC).", "relaxation of the likeliest forms by B3LYP-D4 in C-PCM water, in PySCF (3 atoms): 17 s on 4 vCPUs (AMD EPYC).", "vibrations by B3LYP-D4 in C-PCM water, in PySCF (3 atoms): 5 s on 4 vCPUs (AMD EPYC).", "def2-TZVPD single points in PySCF, in four functionals in SMD water, and in ωB97M-V also in C-PCM and a vacuum, 10 runs (1 to 31 atoms): 8 to 1,413 s each on 4 vCPUs (AMD EPYC, Intel Xeon).", "vibrations by B3LYP-D4 in C-PCM water, in PySCF, 5 runs (20 to 28 atoms): 267 to 1,017 s each on 16 vCPUs (AMD EPYC).", "a search of outer waters by a learned potential (OrbMol-v2, with a cheap continuum), 10 runs (37 to 64 atoms): 409 to 1,393 s each on 32 vCPUs (AMD EPYC, Intel Xeon).", "relaxation with outer waters by B3LYP-D4 in C-PCM water, in PySCF, 10 runs (37 to 64 atoms): 219 to 1,693 s each on 16 vCPUs (AMD EPYC, Intel Xeon).", "def2-TZVPD single points in PySCF, in three functionals in SMD water, 6 runs (59 to 64 atoms): 760 to 1,557 s each on 32 vCPUs (AMD EPYC, Intel Xeon).", "vibrations with outer waters by B3LYP-D4 in C-PCM water, in PySCF, 12 runs (37 to 64 atoms): 590 to 4,805 s each on 32 vCPUs (AMD EPYC, Intel Xeon).", "single point by B3LYP-D4 in C-PCM water, in PySCF (1 atoms): 10 s on 4 vCPUs (AMD EPYC).", "def2-TZVPD single points in PySCF, in three functionals in SMD water, 3 runs (37 atoms): 510 to 528 s each on 8 vCPUs (AMD EPYC).", "a search for forms with more bound waters by a learned potential (OrbMol-v2, with a cheap continuum), with single points by B3LYP-D4 in C-PCM water in PySCF (26 atoms): 80 s on 8 vCPUs (AMD EPYC).", "def2-TZVPD single points in PySCF, in three functionals in SMD water (56 atoms): 1,457 s on 16 vCPUs (AMD EPYC)."]}